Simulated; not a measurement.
{"formula": "TaCo4Ga3", "space_group": "I4/mmm", "property": "surface energy and work function", "of": {"face": "(1 0 1)", "terminations": ["Co, with Ga at 0.47 Å, Co at 0.95 Å and Ta at 1.44 Å beneath it as cut", "Ga, with Co at 0.50 Å, Ga at 0.97 Å, Co at 1.44 Å and Ta at 1.94 Å beneath it as cut"]}, "method": {"name": "r²SCAN on a slab", "program": "dft", "known_error": "In our r²SCAN tests on four faces of Fe and Ni, work functions were 0.25 to 1.0 eV too low, and Fe's mean surface energy matched measurement; other magnets' are untested."}, "notes": ["The surface stress is rough: in our test on one face of a metal, it went from 0.8 to 1.9 N/m with the mesh and the thickness.", "The moments are sizes, for each element's outermost atoms, however deep those lie. Each is within a sphere whose radius is about 0.4 of its atom's shortest bond, so a change in that bond at the face changes the value by that alone.", "The cut breaks 31.5 Co–Ga (2.50 to 2.54 Å), 19.7 Co–Co (2.91 to 2.97 Å), 11.8 Ga–Ga (2.90 to 2.91 Å), 7.9 Ta–Co (2.54 Å) and 7.9 Ta–Ga (2.91 Å) bonds per nm², for the two new faces together.", "The slab's two sides differ, so its energy and stress are their means, and any pair of numbers is in the order of the terminations.", "The slab is bare and stoichiometric. A learned potential (PET-OMat) chose its cut and starting positions, from which r²SCAN relaxed it, with its middle held. A reconstruction may have been missed, and no other thickness was tried.", "The values leave out spin–orbit coupling.", "The remaining notes are on the crystal's structure and ground state.", "r²SCAN puts the magnetic metals Cr, Fe and Co too low in energy beside many of their compounds, so one that has been made can seem unstable, most of all where that element is among its competing phases.", "r²SCAN can give a metal moments that are too large, or that the real one lacks, and can choose the wrong order."], "caution": "Some of these results are doubtful; see the notes after them.", "structure": {"cell": {"a": 4.113, "c": 11.63}, "sites": [["Ta", "2a", 0, 0, 0], ["Co", "8g", 0, 0.5, 0.1279], ["Ga", "2b", 0, 0, 0.5], ["Ga", "4e", 0, 0, 0.2502]], "relaxed_in": "r²SCAN", "starting_structure": "a calculated one from the Alexandria database", "slab": {"atoms": 24, "thickness_A": 11.6, "surface_cell": {"a": 4.11, "b": 6.5, "gamma": 108.4}}}, "values": {"mean_surface_energy_J_per_m2": 2.12, "work_function_eV": [4.56, 4.69], "mean_tensile_surface_stress_averaged_over_directions_N_per_m": 2.5, "outer_atoms_move_out_from_slab_middle_A": [{"Co": -0.17}, {"Ga": -0.14}], "moment_within_spheres_of_topmost_atoms_μB": [{"Co": 1.77}, {"Co": 1.26}], "their_moment_within_spheres_in_the_crystal_μB": [{"Co": 0.84}, {"Co": 0.84}]}, "ground_state": {"method": "r²SCAN", "program": "dft", "energy_above_hull_meV_per_atom": 15, "magnetic_order": "ferromagnetic"}, "notes_on_the_results": {"notes": ["Those differ slightly, which adds to the error of any difference between the runs, and can by itself fail a check.", "The slab was started in the crystal's magnetic order, and no other was tried, but the spins of some Co atoms near a face turned over.", "Another cut of this face gives 2.17 J/m²."]}, "run_times": {"this_property": ["The learned potential PET-OMat, first guess at the structure, which DFT may not use (8 atoms): 9 s on 4 vCPUs (Intel Xeon).", "The learned potential PET-OMat, screening and relaxations of candidate slabs, 3 runs (at most 96 atoms): from 36 s (1 face) to 2.2 min (14 faces) on 16 vCPUs (AMD EPYC), summing to 3.5 min.", "r²SCAN relaxation in a fixed cell, 3 runs (spin-polarised, cell with vacuum): from 19 s (16 atoms, 81 k-points, 4 steps) to 10 min (48 atoms, 30 k-points, 6 steps) on 16 vCPUs, summing to 12 min.", "r²SCAN single point, 8 runs (spin-polarised): from 27 s (16 atoms, 196 k-points, cell with vacuum) to 4.8 min (48 atoms, 63 k-points, cell with vacuum) on 16 vCPUs (AMD EPYC), summing to 16 min.", "r²SCAN relaxation in a fixed cell (24 atoms, 81 k-points, spin-polarised, cell with vacuum, 7 steps): 17 min on 16 vCPUs (AMD EPYC).", "Together these used 13 vCPU-hours.", "These runs were for 4 cuts of its faces together."]}}